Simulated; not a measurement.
{"material": "amorphous SiO₂/largely crystalline HfO₂ with an oxide layer of 50% Li and 50% Sr", "family": "dipole layers between amorphous silica and largely crystalline hafnia", "design": {"dopant": "Sr", "codopant": "Li", "share": 50}, "added_cations_1e14_per_cm2": {"Li": 3.63, "Sr": 3.63}, "method": "Learned potentials made this structure. NEP89 quenched the two films, and PET-MAD relaxed them, and then, with every mass set to 25 u, melted the middle of the stack at 5000 K, held it at 3200 K for 4.5 ps, cooled it to 1400 K in 9 ps and then to 100 K, and relaxed it. r²SCAN at 500 eV (PAW, Γ point, dipole correction) then relaxed it for up to 12 steps, towards 0.12 eV/Å. Atoms tagged 0 stayed where the potentials put them, and those tagged 2 moved as one body. The undoped stacks' and crystalline oxides' values were calculated beforehand in the DFT code, with the same PAW files. A threshold shift is the vacuum step of a blank, which is the same stack with a layer of HfO₂, less this stack's.", "check_against_measurements": "This method missed its check: for six elements, differences between mean shifts were 0.32 V off, where 0.25 was allowed and predicting no change gives 0.44. That supports a large change's direction, and not its size. The other quantities are unchecked. No measured shift was compared for Li. Measured with Sr alone, in other stacks: the most negative of five caps of unknown dose (Kirsch et al., Applied Physics Letters, 2008), whose shifts were 0.25 to 0.6 V in size (Sivasubramani et al., VLSI Symposium 2007).", "limits": "There is no silicon channel, gate metal or fixed charge, and the layer was put at the interface by hand. The potentials have no explicit long-range electrostatics. PET-MAD's energies favour large dipoles more than r²SCAN's do, so it probably exaggerates differences between layers. The slab's free faces can set its gap. The melt's height is fixed by an assumed volume for each oxide, which the added thickness mostly repeats.", "note": "This is one small glass. Its step scatters from glass to glass by 0.6 to 1.2 V, depending on the layer, so only the mean of many is a prediction. A state's shares are as the DFT code divides it among the atoms, and another division would give other shares.", "zero_of_the_shifts": "The blank only adds HfO₂ to HfO₂, which should shift nothing, yet its vacuum step lies 0.26 ± 0.05 V from that of the stack with no layer, for an unknown cause. So the zero of these shifts is unsure by about that much, and those from the blank were mostly more negative than the measured ones.", "threshold_shift_of_all_cells_V": {"mean": -0.884, "standard_error": 0.082, "cells": 128, "mean_from_the_stack_with_no_layer": -0.619}, "r2SCAN": {"vacuum_step_hafnia_less_silica_eV": 0.913, "slab_gap_eV": 3.056, "highest_filled_state_shares": {"Si": 0.0, "O": 0.93, "Hf": 0.05, "Sr": 0.01, "Li": 0.01}, "lowest_empty_state_shares": {"Si": 0.28, "O": 0.68, "Hf": 0.0, "Sr": 0.03, "Li": 0.02}, "threshold_shift_V": -2.439, "largest_force_left_eV_per_angstrom": 0.235, "dopants": {"Li": {"effective_coordination_number": 3.34, "oxygen_bond_angstrom": 1.983, "share_of_its_oxygens_on_Si": 0.69, "share_of_its_oxygens_on_Hf": 0.31}, "Sr": {"effective_coordination_number": 4.61, "oxygen_bond_angstrom": 2.486, "share_of_its_oxygens_on_Si": 0.47, "share_of_its_oxygens_on_Hf": 0.53}}, "Si_O_Si_bridges": 43, "oxygens_on_one_Si": 9, "O_O_bonds": 0}, "structure_from_the_learned_potentials": {"cell_angstrom": [10.5, 10.5, 28.0], "elements": "Si Si O O Si O Si O Si Si O O O O O O Si O O Si O O Si O O O O O Si O O O O Si O O Si Si O O Si O Si Si O O Si Si O O O O O O Si O O O O O O O Si O O Si O Si Si O O Si O O O Hf Hf O Hf Hf O Hf Hf O O O O O O Hf O O O O O O O O O Hf Hf O O O Hf Hf O O O Hf O O O O Hf O Hf O O Hf Hf O Hf Hf Hf Hf O O O O O Hf O Hf O O O O O Hf O O O Hf Sr O Li O O Sr O O Li Li Sr Li Sr O", "tags": "10101111000111100010000110110000000110011110001110101001110001100001000111221222111212212211122122212112111212222121112212112121112222112121112211111111111111", "positions_angstrom": [[10.34, 3.822, 11.767], [3.743, 7.962, 6.055], [10.099, 7.846, 12.977], [6.683, 7.696, 7.95], [2.079, 5.893, 13.145], [1.317, 7.931, 9.35], [6.525, 6.559, 12.047], [2.725, 5.651, 9.137], [7.82, 4.75, 7.108], [2.595, 2.684, 7.384], [5.491, 1.182, 6.221], [4.778, 0.104, 12.918], [5.71, 5.188, 12.44], [5.936, 7.873, 12.706], [6.048, 9.71, 10.19], [7.615, 5.301, 8.626], [2.109, 6.927, 8.364], [10.08, 1.79, 8.22], [8.104, 6.313, 12.323], [6.416, 6.373, 8.834], [4.412, 10.348, 8.183], [3.906, 3.559, 7.703], [4.159, 0.345, 6.647], [8.5, 0.468, 12.013], [8.771, 3.86, 11.64], [9.396, 4.462, 6.944], [3.044, 4.73, 12.479], [4.299, 1.075, 10.487], [6.806, 7.455, 6.338], [1.114, 6.364, 7.232], [6.284, 1.548, 8.717], [2.072, 2.208, 8.82], [2.573, 7.153, 5.202], [4.028, 4.717, 8.824], [5.128, 5.672, 8.171], [0.365, 3.644, 10.196], [10.188, 8.126, 9.488], [6.64, 1.864, 7.152], [7.368, 5.939, 6.082], [2.607, 1.59, 12.357], [1.313, 1.522, 13.325], [0.351, 5.404, 12.296], [9.966, 0.111, 11.54], [9.496, 8.738, 6.41], [3.752, 9.564, 5.754], [1.523, 3.654, 6.711], [4.171, 1.325, 12.096], [0.58, 2.187, 9.439], [4.478, 4.188, 10.283], [0.493, 5.216, 5.015], [4.932, 2.767, 12.431], [6.892, 3.44, 6.875], [0.364, 2.796, 12.878], [9.544, 8.254, 7.971], [1.056, 6.641, 5.64], [9.674, 6.795, 10.346], [9.901, 9.322, 10.508], [0.312, 1.134, 10.588], [3.296, 7.754, 7.619], [2.926, 1.389, 6.493], [8.011, 1.134, 6.754], [0.516, 0.125, 12.853], [4.487, 4.262, 11.91], [10.473, 7.84, 5.457], [5.292, 7.533, 5.722], [9.605, 1.288, 6.726], [10.063, 10.273, 6.345], [5.355, 0.395, 9.42], [0.107, 3.94, 6.007], [7.954, 8.522, 5.868], [10.096, 2.412, 5.618], [9.655, 6.696, 12.029], [0.514, 4.292, 17.088], [8.206, 0.774, 18.093], [1.894, 3.966, 21.168], [8.613, 0.465, 22.55], [6.956, 2.249, 17.279], [4.612, 7.471, 20.975], [3.366, 0.468, 22.56], [6.027, 2.217, 21.45], [1.675, 1.733, 14.852], [1.984, 9.056, 17.02], [2.189, 1.903, 16.816], [9.864, 3.97, 20.964], [3.108, 3.778, 16.826], [9.863, 0.468, 20.968], [4.662, 2.221, 22.926], [7.285, 9.226, 15.663], [4.612, 0.471, 20.972], [0.78, 5.718, 21.45], [5.776, 0.486, 17.199], [8.293, 3.648, 17.93], [0.236, 2.249, 19.288], [9.861, 7.469, 20.965], [1.893, 7.469, 21.17], [1.86, 5.672, 14.704], [9.911, 2.22, 22.924], [7.471, 9.218, 22.974], [7.47, 5.713, 22.979], [7.14, 9.418, 17.583], [6.027, 9.218, 21.452], [8.194, 5.835, 16.01], [7.624, 2.542, 15.485], [2.22, 2.218, 22.985], [10.119, 7.393, 18.892], [10.007, 0.381, 18.812], [3.302, 5.695, 18.528], [2.221, 9.218, 22.984], [0.779, 0.484, 17.315], [3.365, 7.468, 22.562], [7.142, 0.467, 21.158], [4.612, 3.975, 20.974], [1.892, 0.468, 21.172], [3.364, 9.16, 18.83], [0.78, 2.217, 21.454], [2.44, 7.331, 12.589], [7.144, 5.602, 17.613], [5.724, 5.659, 19.337], [9.912, 9.214, 22.924], [8.616, 7.464, 22.551], [10.004, 4.128, 18.817], [7.469, 2.215, 22.973], [4.428, 0.411, 18.77], [4.48, 7.417, 18.691], [0.779, 9.217, 21.453], [2.105, 5.588, 16.781], [7.143, 3.968, 21.16], [6.154, 7.47, 17.487], [3.308, 0.261, 16.738], [3.21, 2.079, 18.697], [7.139, 7.465, 21.166], [3.365, 3.967, 22.561], [9.911, 5.715, 22.921], [8.615, 3.965, 22.549], [0.69, 5.693, 19.411], [0.607, 9.201, 19.356], [4.662, 5.718, 22.936], [5.883, 9.308, 19.309], [2.219, 5.718, 22.981], [4.37, 3.899, 18.708], [3.419, 7.556, 16.766], [8.695, 5.966, 18.852], [4.664, 9.22, 22.93], [6.025, 5.715, 21.457], [4.11, 8.65, 11.331], [5.745, 2.226, 19.262], [1.192, 8.722, 13.461], [9.008, 8.816, 17.96], [0.784, 7.245, 17.25], [7.478, 2.384, 13.177], [6.254, 6.686, 10.398], [5.786, 4.014, 17.27], [7.085, 9.707, 11.722], [8.852, 4.799, 9.968], [9.365, 7.906, 15.382], [8.937, 4.066, 15.984], [5.003, 9.239, 15.025], [1.381, 9.006, 15.239]]}, "structure_after_r2SCAN": {"cell_angstrom": [10.5, 10.5, 28.0], "elements": "Si Si O O Si O Si O Si Si O O O O O O Si O O Si O O Si O O O O O Si O O O O Si O O Si Si O O Si O Si Si O O Si Si O O O O O O Si O O O O O O O Si O O Si O Si Si O O Si O O O Hf Hf O Hf Hf O Hf Hf O O O O O O Hf O O O O O O O O O Hf Hf O O O Hf Hf O O O Hf O O O O Hf O Hf O O Hf Hf O Hf Hf Hf Hf O O O O O Hf O Hf O O O O O Hf O O O Hf Sr O Li O O Sr O O Li Li Sr Li Sr O", "tags": "10101111000111100010000110110000000110011110001110101001110001100001000111221222111212212211122122212112111212222121112212112121112222112121112211111111111111", "positions_angstrom": [[10.321, 3.841, 11.654], [3.743, 7.962, 6.055], [10.184, 7.84, 12.81], [6.683, 7.696, 7.95], [2.029, 5.877, 12.991], [1.316, 7.938, 9.33], [6.491, 6.493, 12.023], [2.725, 5.65, 9.126], [7.82, 4.75, 7.108], [2.595, 2.684, 7.384], [5.491, 1.182, 6.221], [4.881, 0.018, 12.726], [5.744, 5.072, 12.377], [5.781, 7.754, 12.645], [6.035, 9.709, 10.172], [7.615, 5.301, 8.626], [2.109, 6.927, 8.364], [10.08, 1.79, 8.22], [8.087, 6.396, 12.303], [6.416, 6.373, 8.834], [4.412, 10.348, 8.183], [3.906, 3.559, 7.703], [4.159, 0.345, 6.647], [8.387, 0.483, 11.847], [8.765, 3.972, 11.45], [9.396, 4.462, 6.944], [3.007, 4.683, 12.391], [4.253, 1.101, 10.428], [6.806, 7.455, 6.338], [1.114, 6.364, 7.232], [6.284, 1.548, 8.717], [2.072, 2.208, 8.82], [2.573, 7.153, 5.202], [4.028, 4.717, 8.824], [5.128, 5.672, 8.171], [0.361, 3.667, 10.084], [10.185, 8.133, 9.477], [6.64, 1.864, 7.152], [7.368, 5.939, 6.082], [2.562, 1.383, 12.383], [1.219, 1.493, 13.301], [0.336, 5.396, 12.168], [9.879, 0.123, 11.495], [9.496, 8.738, 6.41], [3.752, 9.564, 5.754], [1.523, 3.654, 6.711], [4.123, 1.244, 12.061], [0.582, 2.177, 9.431], [4.489, 4.154, 10.252], [0.493, 5.216, 5.015], [4.824, 2.709, 12.406], [6.892, 3.44, 6.875], [0.339, 2.774, 12.693], [9.544, 8.254, 7.971], [1.056, 6.641, 5.64], [9.649, 6.774, 10.253], [9.896, 9.329, 10.467], [0.289, 1.122, 10.558], [3.296, 7.754, 7.619], [2.926, 1.389, 6.493], [8.011, 1.134, 6.754], [0.354, 0.133, 12.841], [4.454, 4.207, 11.883], [10.473, 7.84, 5.457], [5.292, 7.533, 5.722], [9.605, 1.288, 6.726], [10.063, 10.273, 6.345], [5.344, 0.402, 9.424], [0.107, 3.94, 6.007], [7.954, 8.522, 5.868], [10.096, 2.412, 5.618], [9.648, 6.673, 11.933], [0.31, 4.09, 16.592], [7.986, 0.782, 17.59], [1.844, 3.958, 20.6], [8.564, 0.457, 21.982], [6.772, 2.24, 16.749], [4.563, 7.462, 20.407], [3.317, 0.459, 21.992], [5.978, 2.208, 20.882], [1.46, 1.899, 14.791], [1.943, 9.233, 16.59], [1.694, 2.195, 16.81], [9.815, 3.961, 20.396], [2.895, 3.883, 16.585], [9.814, 0.46, 20.4], [4.613, 2.212, 22.358], [7.15, 9.223, 15.147], [4.563, 0.462, 20.404], [0.731, 5.709, 20.882], [5.55, 0.496, 16.641], [8.068, 3.644, 17.481], [0.201, 2.195, 18.556], [9.812, 7.46, 20.397], [1.844, 7.461, 20.602], [1.746, 5.733, 14.526], [9.862, 2.211, 22.356], [7.422, 9.21, 22.406], [7.421, 5.705, 22.411], [6.942, 9.482, 17.044], [5.978, 9.209, 20.884], [8.022, 5.714, 15.405], [7.647, 2.507, 15.048], [2.171, 2.209, 22.417], [9.995, 7.435, 18.326], [9.789, 0.277, 18.238], [3.224, 5.721, 18.313], [2.172, 9.21, 22.416], [0.423, 0.277, 16.67], [3.316, 7.459, 21.994], [7.093, 0.459, 20.59], [4.563, 3.966, 20.406], [1.843, 0.459, 20.604], [3.283, 9.168, 18.256], [0.731, 2.208, 20.886], [2.432, 7.253, 12.318], [6.982, 5.554, 17.03], [5.713, 5.662, 18.781], [9.863, 9.205, 22.356], [8.567, 7.455, 21.983], [9.788, 4.145, 18.277], [7.42, 2.206, 22.405], [4.254, 0.526, 18.272], [4.427, 7.429, 18.216], [0.73, 9.208, 20.885], [1.936, 5.709, 16.653], [7.094, 3.959, 20.592], [6.005, 7.459, 16.874], [2.942, 0.586, 16.67], [3.05, 2.245, 18.504], [7.09, 7.457, 20.598], [3.316, 3.959, 21.993], [9.862, 5.706, 22.353], [8.566, 3.956, 21.981], [0.636, 5.71, 18.699], [0.528, 9.189, 18.803], [4.613, 5.71, 22.368], [5.758, 9.269, 18.761], [2.17, 5.71, 22.413], [4.264, 3.934, 18.251], [3.239, 7.386, 16.459], [8.609, 5.979, 18.201], [4.615, 9.211, 22.362], [5.976, 5.706, 20.889], [4.07, 8.592, 11.163], [5.647, 2.227, 18.702], [1.323, 8.692, 13.277], [8.782, 8.856, 17.57], [0.565, 7.446, 16.605], [7.37, 2.461, 12.817], [6.233, 6.666, 10.382], [5.612, 4.007, 16.683], [6.792, 9.816, 11.935], [9.046, 4.843, 9.771], [9.048, 7.824, 14.972], [8.895, 3.964, 15.499], [4.733, 8.848, 14.7], [2.274, 9.241, 14.712]]}, "run_times": ["melt and quench of 2 cells with the learned potential PET-MAD, 64 runs (158 atoms): 2,682 to 5,552 s each on 4 vCPUs (AMD EPYC, Intel Xeon).", "r²SCAN relaxation, 128 runs (158 atoms): 75 to 1,528 s each on 16 vCPUs (AMD EPYC, Intel Xeon).", "HSE06 single point, 4 runs (158 atoms): 374 to 922 s each on 16 vCPUs (AMD EPYC, Intel Xeon)."]}